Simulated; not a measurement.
{"formula": "Pb4Bi2Te7", "space_group": "R-3m", "property": "relaxed structure and formation energy", "method": {"name": "r²SCAN+rVV10", "program": "dft", "known_error": "On layered crystals in our tests, it missed measured formation enthalpies by 0.08 eV per atom and volumes by 1.9% on average. Its competing phases and elements may have used any of our builds. Put on one zero, their energies agreed within 0.13 meV per atom in nine of ten, but about one magnetic run in fifty ended in another state."}, "notes": ["A learned potential took the relaxation's first steps, and DFT finished it. No distortion of lower symmetry was looked for, except any that an order of spins or orbitals brings, so the crystal may be unstable against one.", "The hull is built from a list of measured and predicted phases of these elements, in the same method. Most of those were relaxed by a learned potential and then loosely by DFT, which in a few left the potential's cell as it was.", "Without spin–orbit coupling, which lowers free atoms of Tl, Pb, Bi and Po, the cohesive energy is too high.", "A label such as Pb1 counts that element's sites, in the structure's order.", "The formation energy is relative to fcc Pb, rhombohedral Bi and trigonal Te.", "Our list of phases has no other structure of this formula, so none was compared.", "Without spin–orbit coupling, the gap in r²SCAN+rVV10 of a compound of Pb, Bi or Po can be far wider than the real one, as it is in PbTe and Bi₂Te₃.", "With spin–orbit coupling a gap in r²SCAN+rVV10 is usually too narrow, so it needn't be nearer the real one than the gap without."], "values": {"formation_energy_eV_per_atom": -0.4, "energy_above_hull_meV_per_atom": 6, "cohesive_energy_eV_per_atom": 3.09, "band_gap_eV": 0.84, "gap_is_direct": true, "least_direct_gap_eV": 0.84, "density_g_per_cm3": 7.92, "volume_Å3_per_atom": 34.52, "magnetic_order": "none", "formation_energy_with_spin_orbit_eV_per_atom": -0.315, "band_gap_with_spin_orbit_eV": 0.0, "states_at_fermi_level_with_spin_orbit_per_eV_per_atom": null, "dimensions_of_bonding": 2, "is_polar": false, "nearest_neighbours_Å": {"Bi–Te": 3.08, "Pb–Te": 3.23}, "neighbours": {"Pb1 and Pb2": "6 Te at 3.23 to 3.24 Å [PbTe₆ octahedron]", "Bi": "6 Te (3 at 3.08 and 3 at 3.28 Å) [BiTe₆ octahedron, angles 87 to 94°]", "Te1 and Te4": "6 Pb at 3.23 to 3.24 Å", "Te2": "3 Bi at 3.08 Å", "Te3": "3 Pb at 3.23 Å and 3 Bi at 3.28 Å"}, "lowest_mixture_of_other_formulas": [{"formula": "PbBi2Te4", "space_group": "R-3m", "share_of_atoms": 0.538, "formation_energy_eV_per_atom": -0.334, "structure_is_from": "the Materials Project"}, {"formula": "PbTe", "space_group": "Fm-3m", "share_of_atoms": 0.462, "formation_energy_eV_per_atom": -0.489, "structure_is_from": "the Materials Project"}], "energy_above_that_mixture_meV_per_atom": 6}, "structure": {"cell": {"a": 4.51, "c": 76.438}, "sites": [["Pb", "6c", 0, 0, 0.0751], ["Pb", "6c", 0, 0, 0.3083], ["Bi", "6c", 0, 0, 0.4595], ["Te", "3a", 0, 0, 0], ["Te", "6c", 0, 0, 0.1476], ["Te", "6c", 0, 0, 0.2333], ["Te", "6c", 0, 0, 0.3833]], "relaxed_in": "r²SCAN+rVV10", "before_relaxation": {"source": "a calculated one, made by putting other elements into a structure from the Materials Project or the Crystallography Open Database and relaxing it with the learned potential PET-OMat", "space_group": "R-3m", "cell": {"a": 4.586, "c": 77.476}, "sites": [["Pb", "6c", 0, 0, 0.0747], ["Pb", "6c", 0, 0, 0.3084], ["Bi", "6c", 0, 0, 0.4583], ["Te", "3a", 0, 0, 0], ["Te", "6c", 0, 0, 0.1458], ["Te", "6c", 0, 0, 0.2341], ["Te", "6c", 0, 0, 0.3829]]}}, "notes_on_the_results": {"notes": ["The values with spin–orbit coupling rest on a further run, with no atom moved. All the others leave it out. In our tests on four compounds of Pb, formation energies lay 0.12 eV per atom below measured enthalpies on average without the coupling, and 0.03 below with it. Its states at the Fermi level have no value with spin–orbit coupling, since the mesh of k-points doesn't resolve so few.", "Through its 6 Te, Pb1 shares edges with 9 Pb and 3 Bi, and corners with 3 Pb (Pb–Te–Pb 180°) and 3 Bi. Through its 6 Te, Pb2 shares edges with 12 Pb, and corners with 6 Pb (Pb–Te–Pb 180°). Through its 6 Te, Bi shares edges with 3 Pb and 6 Bi, and corners with 3 Pb.", "The strongest bonds, judged by their lengths, form layers, and the shortest contact between those is Te–Te at 3.91 Å.", "No moments survive from a start with parallel spins.", "The band gap is direct, at Γ.", "With spin–orbit coupling any gap is at most 0.04 eV."]}, "run_times": {"relaxation_and_ground_state": ["The learned potential PET-MAD, first guess at the structure, which DFT may not use (13 atoms): 17 s on 4 vCPUs (AMD EPYC).", "r²SCAN+rVV10 single point, 2 runs (13 atoms): 9 s (49 k-points) and 10 s (25 k-points, spin-polarised) on 4 vCPUs.", "r²SCAN+rVV10 relaxation, 2 runs (13 atoms): 22 s (100 k-points, 5 steps) and 38 s (49 k-points, 7 steps) on 4 vCPUs (Intel Xeon).", "r²SCAN+rVV10 single point with band energies, 2 runs (13 atoms, 49 k-points): 10 s (bands at 19 k-points) and 23 s (bands at 58 k-points) on 4 vCPUs.", "r²SCAN+rVV10+SOC single point with band energies (13 atoms, 49 k-points, bands at 9 k-points): 4 s on one H100 GPU.", "r²SCAN+rVV10+SOC single point with density of states (13 atoms, 49 k-points, 392-point k-mesh for the density of states): 10 s on one H100 GPU.", "Together these used 8.6 vCPU-minutes and 13 s of an H100."]}}